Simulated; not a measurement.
{"formula": "Pu2BrCl4", "space_group": "R-3m", "property": "magnetic ground state among collinear orders", "method": {"name": "r²SCAN+rVV10", "program": "dft", "known_error": "On compounds of Ce, Yb and the actinides in our tests, it told rightly whether a magnet has a net moment or is an antiferromagnet in 29 of 41, and gave moments to 30 of 43 that have no magnetic order."}, "notes": ["The moments are spins alone, and a site's is that within a sphere whose radius is about 0.4 of its atom's shortest bond.", "The values with spin–orbit coupling rest on a further run, with no atom moved and the spins started along c. All the others leave it out. A small change in an actinide's spin doesn't show that the coupling matters little.", "The polarisation is averaged over about 0.1 eV.", "A partly filled 5f shell has several states in r²SCAN, and a calculation can end in one that is up to 0.1 eV per atom above the lowest, with another gap and another ranking of the magnetic orders. In our tests, r²SCAN's volumes for metals with moments on plutonium ran from 6% too small to 10% too large. In our tests, r²SCAN put plutonium's dihalides, Pu₂Cl₅ and Pu₂Br₅ 50 to 150 meV per atom below mixtures of the metal and the trihalide. That is doubtful, since a study of the phase diagram of Pu and PuCl₃ found no lower chloride (Los Alamos report LADC-5728).", "The moments on plutonium are the spins alone, without the orbital moment, which opposes the spin and is usually as large or larger. The real moments on plutonium, and their order, may be quite different, and in many such metals they vanish. With five 5f electrons plutonium's real moment is about 1 μB at most, and with six it is zero, so a larger spin here doesn't mean a larger real moment.", "Without a U, r²SCAN+rVV10 can turn an insulating oxide or halide with moments into a metal.", "r²SCAN+rVV10 can give a metal moments that are too large, or that the real one lacks, and can choose the wrong order."], "caution": "Some of these results are doubtful; see the notes after them.", "values": {"magnetic_order": "ferromagnetic", "kind_of_order_is_decided_in_this_method": false, "net_moment_μB_per_formula_unit": 11.0, "magnetisation_T": 0.64, "site_moments_μB": {"Pu": 5.17}, "spin_polarisation_at_fermi_level_percent": 100, "whole_band_gap_of_the_insulating_spin_eV": 5.2, "with_spin_orbit": {"sizes_of_spin_moments_μB": {"Pu": 5.01}, "net_spin_moment_μB_per_formula_unit": 10.72}, "without_it_on_the_same_k_points": {"sizes_of_spin_moments_μB": {"Pu": 5.17}, "net_spin_moment_μB_per_formula_unit": 11.0}, "list_of_orders": [{"order": "parallel spins", "energy_meV_per_magnetic_atom": 0}, {"order": "spins opposed in none of the Pu–Pu pairs at 4.88 Å and all at 5.78 Å", "energy_meV_per_magnetic_atom": 2.5}, {"order": "spins opposed in 5/9 of the Pu–Pu pairs at 4.88 Å and none at 5.78 Å", "energy_meV_per_magnetic_atom": 8.6}, {"order": "spins opposed in 2/3 of the Pu–Pu pairs at 4.88 Å and all at 5.78 Å", "energy_meV_per_magnetic_atom": 16.5}]}, "structure": {"cell": {"a": 4.879, "c": 29.343}, "sites": [["Pu", "6c", 0, 0, 0.0985], ["Br", "3a", 0, 0, 0], ["Cl", "6c", 0, 0, 0.1984], ["Cl", "6c", 0, 0, 0.4115]], "relaxed_in": "r²SCAN+rVV10", "starting_structure": "a calculated one from the Alexandria database"}, "ground_state": {"method": "r²SCAN+rVV10", "program": "dft", "energy_above_hull_meV_per_atom": 65}, "notes_on_the_results": {"notes": ["By their coarse meshes of k-points, the list's energies can be several meV off.", "The magnetic order is undecided, since the lowest states are too close to rank with confidence. One of them has opposed spins and no net moment, and the values are for another. The pairs that Br bridges at over 140° are Pu–Br–Pu at 5.78 Å (180°).", "This is the lowest state found from 16 collinear starts. The list's distances and energies, per Pu, are from rougher runs with fewer k-points, on one structure close to the final one. With the two compared states relaxed and with the full k-points, the best other state lies 2.6 meV per Pu higher. The list leaves out further states, from +19.3 up.", "It is a half-metal, with its gap in the minority spin. DFT can miss strong correlation in the 5f bands of plutonium, so the real states at the Fermi level may be quite different."]}}